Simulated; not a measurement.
{"formula": "Zr2OS3", "space_group": "C2/m", "property": "elastic stiffness", "method": {"name": "r²SCAN, from the stresses under strains of about 1% with the atoms relaxed, at 0 K", "program": "dft", "known_error": "In our tests of r²SCAN on semiconductors and insulators without moments, the bulk modulus was typically 6% from the measured one (167 crystals), and the shear modulus 4%, mostly too high (57)."}, "notes": ["The constants are the independent ones, in Voigt's notation, with x along a and y in the plane of a and b.", "The first three moduli are a polycrystal's, as Hill's means of Reuss's and Voigt's bounds, and they give the sound speeds and the Debye temperature. The hydrostatic bulk modulus is a single crystal's, in the limit of zero pressure. The minimum conductivity is Cahill's estimate of what vibrations alone would carry in the same solid fully disordered, at high temperature, and isn't the crystal's.", "An elastically stable crystal can still have unstable vibrations.", "The remaining notes are on the crystal's structure and ground state.", "The gap in r²SCAN is typically 20 to 30% too narrow, by our tests."], "caution": "Some of these results are doubtful; see the notes after them.", "structure": {"cell": {"a": 14.37, "b": 3.705, "c": 9.599, "beta": 117.14}, "sites": [["Zr", "4i", 0.0967, 0, 0.4405], ["Zr", "4i", 0.3541, 0, 0.188], ["O", "4i", 0.0698, 0, 0.6446], ["S", "4i", 0.1559, 0, 1.0009], ["S", "4i", 0.2749, 0, 0.3806], ["S", "4i", 0.4512, 0, 0.7602]], "relaxed_in": "r²SCAN", "starting_structure": "a calculated one from the Alexandria database"}, "values": {"bulk_modulus_GPa": 60.3, "shear_modulus_GPa": 34.9, "young_modulus_GPa": 87.8, "poisson_ratio": 0.26, "elastically_stable": true, "elastic_constants_GPa": {"C11": 106, "C12": 38.2, "C13": 34.8, "C22": 122, "C23": 12.5, "C33": 153, "C44": 13.7, "C55": 37.5, "C66": 52.8, "C15": 9.1, "C25": -3.9, "C35": 21.3, "C46": 5.5}, "density_g_per_cm3": 4.3, "hydrostatic_bulk_modulus_GPa": 59.2, "bulk_modulus_bounds_GPa": [59.2, 61.4], "shear_modulus_bounds_GPa": [29.2, 40.6], "universal_anisotropy_index": 2.0, "bulk_over_shear_modulus": 1.73, "young_moduli_along_x_y_z_GPa": [86.8, 107, 133], "linear_compressibilities_along_x_y_z_per_TPa": [6.02, 5.63, 5.22], "longitudinal_sound_speed_km_per_s": 4.98, "transverse_sound_speed_km_per_s": 2.85, "mean_sound_speed_km_per_s": 3.16, "debye_temperature_K": 353, "minimum_lattice_thermal_conductivity_W_per_m_K": 0.84}, "ground_state": {"method": "r²SCAN", "program": "dft", "energy_above_hull_meV_per_atom": 81, "magnetic_order": "none"}, "notes_on_the_results": {"notes": ["The crystal is so anisotropic that its polycrystal's shear modulus, and what follows from that, is only a rough guide."]}, "run_times": {"this_property": ["r²SCAN relaxation in a fixed cell for the elastic constants, 9 runs (12 atoms, 96 k-points): from 8 s (3 steps) to 23 s (6 steps) on 16 vCPUs, summing to 2.1 min."]}}